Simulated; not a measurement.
{"property": "adsorption energy", "adsorbate": "MeSO3H", "adsorbate_name": "methanesulfonic acid", "adsorbate_formula": "CH4O3S", "surface": "TiN(111), with a full layer of O in the places of the next N", "series": ["Adsorption of MeSO3H on TiN(111), changing how the surface is ended"], "definition": "The energy of the slab with one adsorbate, less those of the relaxed clean slab and the free adsorbate, so that a negative one means binding. It has no zero-point, thermal or spin–orbit term.", "method": "Plane-wave PAW DFT, with a dipole correction and Gaussian smearing of 0.2 eV, extrapolated to none. r²SCAN+rVV10 relaxed the slabs at a cutoff of 570 eV with a shifted 2×2 mesh, and their energies are single points with a shifted 3×3 mesh. rev-vdW-DF2 and vdW-DF2 each relaxed the lowest structure and its references again, with no search of its own (so a looser form may be lower in it) and with the slab scaled to its own lattice, at 510 eV (570 for vdW-DF2). The free adsorbate is in a box, at Γ with 0.01 eV of smearing, relaxed from a conformer that the learned potential OrbMol chose. The DFT code's cutoffs are the middle of a smooth edge, and its single points have its search for lower electronic states. The slab's runs have no spin.", "slab": "The slab was cut from the bulk crystal, with 7 atomic layers, of which 4 are Ti. The lowest 3 are held at the bulk's places. A held layer of O covers its back. Its cell has 48 Ti, 36 N and 24 O, and one adsorbate on one side, which is 1.08 per nm².", "search": "The learned potential PET-MAD with D3 and another learned potential proposed poses from 240 starts and 48 further moves. DFT took a few steps in 12 trials, and went on to relax 3. The search was for the whole molecule, and didn't look for its reactions, whose products may lie much lower. Starts were put in contact, so a barrier may lie between the gas and a structure here.", "known_errors": "This sort of face wasn't checked against measurements. On others r²SCAN+rVV10 mostly bound small adsorbates too strongly, with mean errors of 23% for atoms, radicals and CO on bare metals, 31% for other molecules there and 41% on bare conducting compounds. Against the RPA on its own structures, on Cu, Ru, Mo and TiN, r²SCAN+rVV10 bound molecules more strongly by 0.42 eV on average (44%, in 38 cases), and atoms and radicals by 0.45 eV (12%, in 17). rev-vdW-DF2 did so by 21% and 13%. In 70 random cases, two searches that were at least as thorough as this one differed by over 0.05 eV in five (by up to 1.2 eV, or about 50%), and in a sixth only one of them found a minimum with the molecule whole. So a lower structure is missed in a few per cent or more. In 25 cases, 1.3 to 2 times the area moved the energy by 0.02 eV on average (1%), and 0.19 at most. On ten metallic faces two more held layers moved CO's and O's energies by 0.06 eV on average (2%), and by 0.13 at most.", "notes": ["The full, ordered layer is an idealised ending."], "adsorption_energy_eV": {"r²SCAN+rVV10": -0.93, "rev-vdW-DF2": -0.8, "vdW-DF2": -1.33}, "agreement": "The 3 functionals agree on the sign. They span 0.53 eV, or 57% of r²SCAN+rVV10's value.", "lower_product_from_another_start": {"about": "So in r²SCAN+rVV10 the whole adsorbate is at best metastable. The barrier to this wasn't calculated and may be high, and other products may lie lower.", "binding": "It is split into CH3O3S (bonded to the surface's Ti) and H (bonded to the surface's O). Within the adsorbate 1 O–H bond opened. Within the slab 3 Ti–N bonds opened.", "energy_from_the_same_zero_eV": {"r²SCAN+rVV10": -1.65, "rev-vdW-DF2": -1.41, "vdW-DF2": -2.02}}, "in_r²SCAN+rVV10": {"geometry": {"about": "A bond here is a distance within 0.4 Å of the sum of two covalent radii, or 0.3 Å with H.", "binding": "1 of its O is bonded to 1 Ti of the surface. It donates 1 hydrogen bond. Within the slab 3 Ti–N bonds opened.", "bonds_to_the_surface": {"adsorbate O (which had bonds to 1 S) to surface Ti (which had 3 N and 3 O among its neighbours)": {"ang": [1.98], "bond_index_ICOBI": [0.51]}}, "hydrogen_bonds_ang": [{"adsorbate O–H···O": 1.6}], "height_of_its_lowest_O_over_the_outermost_O_ang": 2.49, "its_most_changed_bonds_free_and_adsorbed_ang": {"S–O": [[1.607, 1.538], [1.432, 1.498], [1.424, 1.414]], "O–H": [[0.967, 1.019]], "S–C": [[1.766, 1.752]]}, "largest_move_in_the_slab_but_for_H_ang": {"Ti": 1.51}, "shortest_distance_to_its_periodic_images_ang": 7.1}, "parts_of_the_energy_eV": {"straining_the_slab": 1.51, "straining_the_adsorbate": 0.39, "joining_the_two_in_those_shapes": -2.83}, "rVV10's_term_within_the_whole_eV": -0.21, "bader_charges_e": {"net_on_the_adsorbate's_atoms": 0.09, "at_its_closest_bonds_before_and_after": {"adsorbate O (which had bonds to 1 S)": [-1.38, -1.38], "surface Ti (which had 3 N and 3 O among its neighbours)": [2.09, 2.22]}}, "dipole_of_the_free_adsorbate_debye": 3.8, "work_function_clean_and_covered_eV": [5.64, 4.49], "d_band_centre_of_the_clean_site_from_the_fermi_level_eV": {"Ti": 0.69}, "structure": {"about": "In Å, from the slab's nearest atom, with z along the outward normal.", "cell_ang": [[10.347, 0.0, 0.0], [-5.174, 8.961, 0.0], [0.0, 0.0, 30.0]], "adsorbate": ["C -1.92 -1.26 3.02", "S -0.35 -0.49 3.14", "O 0.03 -0.27 4.48", "O 0.60 -1.34 2.35", "O -0.49 0.85 2.40", "H -2.62 -0.63 3.55", "H -1.83 -2.24 3.50", "H -2.19 -1.37 1.97", "H -0.37 0.71 1.39"], "nearest_atoms_of_the_slab": ["O 0.00 0.00 0.00", "Ti 0.90 -1.56 0.40", "O -2.55 -1.56 -0.16", "O 0.03 2.91 -0.19", "O -2.54 1.43 -0.18", "O 0.04 -3.07 -0.04", "Ti 0.94 1.42 -1.23", "Ti -1.68 -0.09 -1.24", "O 2.65 -1.57 -0.02", "O 2.62 1.43 -0.18", "Ti -1.68 2.94 -1.04", "Ti -1.67 -3.02 -1.21", "Ti -4.27 -1.55 -1.05", "N -0.82 1.43 -2.37", "O -5.12 -0.07 -0.18", "O -2.55 -4.56 -0.18", "N 1.79 -3.10 -2.39", "N 1.78 -0.03 -2.38", "N -0.86 -1.56 -2.39"]}}, "as_the_other_functionals_relaxed_it": {"rev-vdW-DF2": {"lattice_longer_by_percent": 0.1, "bond_from_its_O_to_Ti_ang": 1.99}, "vdW-DF2": {"lattice_longer_by_percent": 2.5, "bond_from_its_O_to_Ti_ang": 2.05}}, "orbital_levels_from_the_vacuum_eV": {"about": "An empty level within 1.2 eV of the vacuum is left out.", "r²SCAN+rVV10": {"free_adsorbate": {"highest_filled": -7.95}}}, "runs_below": "They are those on the slab with its adsorbate, and any that ran out of memory. The references' had like inputs, and are left out with their warnings. The first steps were stopped after six on purpose, which the DFT code can call a failure.", "run_times": ["relaxations with a learned potential, and not DFT (117 atoms): 46 s on one shared H100.", "search for poses with the learned potential PET-MAD-S 1.6.0 and D3 (117 atoms): 787 s on 16 vCPUs (Intel Xeon).", "r²SCAN+rVV10 first steps from several poses in the DFT code, 4 runs (117 atoms): 400 to 1,129 s each on 8 vCPUs (AMD EPYC, Intel Xeon).", "r²SCAN+rVV10 relaxation, 3 runs (117 atoms): 557 to 1,642 s each on 8 vCPUs (AMD EPYC, Intel Xeon).", "run in the DFT code that needed more memory, 2 runs: 558 to 1,867 s each on 8 vCPUs (AMD EPYC, Intel Xeon).", "r²SCAN+rVV10 single point (117 atoms): 1,027 s on 16 vCPUs (Intel Xeon).", "r²SCAN+rVV10 single point (117 atoms): 1,791 s on 8 vCPUs (Intel Xeon).", "rev-vdW-DF2 relaxation, 2 runs (117 atoms): 246 to 273 s each on 8 vCPUs (AMD EPYC, Intel Xeon).", "rev-vdW-DF2 single point, 2 runs (117 atoms): 111 s each on 8 vCPUs (AMD EPYC).", "vdW-DF2 relaxation, 2 runs (117 atoms): 367 to 433 s each on 8 vCPUs (AMD EPYC).", "vdW-DF2 single point, 2 runs (117 atoms): 163 to 287 s each on 8 vCPUs (AMD EPYC, Intel Xeon)."]}